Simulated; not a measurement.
{"formula": "MnTa2Se5", "space_group": "Cmcm", "property": "magnetocrystalline anisotropy and orbital moments", "method": {"name": "r²SCAN with spin–orbit coupling, in the projected form, by second variation, summed by tetrahedra", "program": "dft", "known_error": "On 20 ferromagnetic metals in our tests, given their measured structures and orders, it had the measured easy direction for 16 and the anisotropy constant within a factor of two for 10, but another order can reverse its sign. r²SCAN has no unique form for spins that can tilt. On 60 random magnets with small cells, in the DFT code but with smearing, older PAW data and coarser k-meshes, the spin–orbit part in its multicollinear form, which we trust less, differed from the projected form's by a median of 21%, and had the other sign for 6. In the projected form, second variation came within 10% of self-consistent runs for 56 of the 58 of those that had both."}, "notes": ["These values belong to the calculated collinear order, which may well not be the real one, and another order would have others.", "With so heavy an element, second variation can be a third off a self-consistent result.", "The anisotropy is for 0 K, and includes the dipolar energy. We haven't tested the orbital moments against measurements.", "An element's sites are numbered as they come in the structure.", "The remaining notes are on the crystal's structure and ground state.", "Without a U, r²SCAN+rVV10 can turn an insulating sulfide or selenide with moments into a metal, as r²SCAN did GaV₄S₈ in our tests, though most such metals had no gap in HSE06 either.", "r²SCAN+rVV10 can give a metal moments that are too large, or that the real one lacks, and can choose the wrong order."], "caution": "Some of these results are doubtful; see the notes after them.", "structure": {"cell": {"a": 3.566, "b": 13.36, "c": 15.554}, "sites": [["Mn", "4c", 0, 0.1763, 0.25], ["Ta", "8f", 0, 0.2835, 0.5894], ["Se", "4c", 0, 0.8015, 0.25], ["Se", "8f", 0, 0.0784, 0.1219], ["Se", "8f", 0, 0.3549, 0.0629]], "relaxed_in": "r²SCAN+rVV10", "starting_structure": "a calculated one from the Open Quantum Materials Database"}, "values": {"anisotropy_constant_MJ_per_m3": 0.015, "anisotropy_energy_meV_per_magnetic_atom": 0.017, "hard_axis": "c", "direction_is_clear_of_the_k_point_error": false, "spin_magnetisation_T": 0.2, "orbital_moments_μB": {"spins along b": {"Mn": 0.059, "Ta": -0.055, "Se1": -0.011}, "spins along a": {"Mn": 0.049, "Ta": -0.059, "Se1": -0.005}}}, "ground_state": {"method": "r²SCAN+rVV10", "program": "dft", "energy_above_hull_meV_per_atom": 117, "magnetic_order": "ferrimagnetic"}, "notes_on_the_results": {"notes": ["Spin–orbit coupling is added to the collinear state by second variation. In r²SCAN the spin moments within atomic spheres are Mn 3.62, Ta −0.27 μB.", "The easiest direction comes out as b. Spins along a cost 0.017 meV per magnetic atom more, and along c, the hardest, 1.590. The barrier between the first two is K = 0.015 MJ/m³, to within about 0.063 from the k-points and how they are summed. K is too near its error, so which direction is easier isn't settled.", "In meV per magnetic atom, the energy along a less that along b is made of +0.138 from spin–orbit coupling in second variation with smearing, −0.082 from removing the smearing and −0.039 from the dipolar fields between the atoms (without a sample's shape). Half the change in each element's spin–orbit energy is Mn +0.107, Ta −0.187, Se +0.344. That splits what two elements cause together equally between them, and would add up to the first part if second order were exact. Here the shares add up to +0.264, which is far from it, so they are at best a rough guide to which element causes the anisotropy.", "Orbital moments are means over a site's atoms, projected on orthogonalised (Löwdin) atomic orbitals, in second variation, and positive where parallel to the atom's spin.", "The anisotropy field 2|K|/M would be 0.183 T and the hardness 0.68, but no field, magnetic hardness or energy product is given as a value, since K's sign isn't settled.", "The dipolar part is summed over the spin density of the run without spin–orbit coupling. It leaves out each atom's field on itself, taking an atom to be all the points that lie nearest to it. With touching spheres as the atoms, it would be −0.041 meV per magnetic atom, in place of −0.039.", "In its projected form, r²SCAN sees the spin density only along the direction that is being tested, so a tilt of the spins away from that direction has no exchange field.", "The finest k-mesh has 6,075 points. The directions' energies are summed on it by tetrahedra, which have no smearing but converge more slowly with the k-mesh. The density, the spin and orbital moments and the elements' shares have a Gaussian smearing of 0.1 eV. The PAW data and the cutoff, of 528 eV, are the defaults of the DFT code.", "The remaining notes are on the crystal's structure and ground state.", "The crystal's relaxation moved far from the starting structure."]}, "run_times": {"this_property": ["r²SCAN single point (16 atoms, 225 k-points, spin-polarised): 35 s on 16 vCPUs (Intel Xeon).", "NumPy and SciPy, dipolar sum over the spin density: 6 s on 16 vCPUs (Intel Xeon).", "r²SCAN single point with force-theorem magnetic anisotropy, continued from the converged state, 2 runs (16 atoms, 225 k-points, spin-polarised): 5.2 min (1,800-point k-mesh for the non-self-consistent bands) and 13 min (6,075-point k-mesh for the non-self-consistent bands) on 16 vCPUs (Intel Xeon).", "Together these used 4.9 vCPU-hours."]}}